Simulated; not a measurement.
{"subject": "Segregation of F as an interstitial to the metastable form of the coincidence interface of Al3Sc(111) with N-terminated wurtzite AlN(000-1)", "series": ["Guests as interstitials at the metastable form of the coincidence interface of Al3Sc(111) with N-terminated wurtzite AlN(000-1), in which the guest changes", "F as an interstitial at the interfaces of Al3Sc (L12), in which the other material or the faces that meet changes"], "method": "Plane-wave PAW r²SCAN, at a cutoff of 570 eV, with no spin–orbit coupling, zero-point energy or entropy. The periodic cell has 212 sites and one guest for every 1.16 nm² of the interface, 11.6 Å from its images. Its size is fixed, and its second interface, whose atoms are held, is 16.5 Å away across the Al3Sc. The learned potential PET-MAD proposed forms at the interface from 66 starts. r²SCAN relaxed 6 of those forms, mostly the likeliest to be lowest. The perfect crystal, in a cell of 108 sites, was searched likewise. Throughout, the perfect crystal included, the guest is an added atom. It may prefer another sort of site, which isn't compared here. A guest beside a vacancy wasn't tried, and a large one may lie lower there. Nor was it tried on the sites of the AlN or inside that, where it may lie lower. Relaxations ran to 0.015 eV/Å, looser than the program's default, on 4 k-points with a Gaussian smearing of 0.25 eV. Each energy is a single point on 20 k-points, at a smearing of 0.15 eV, with a search for lower electronic states, extrapolated to no smearing. In those the program solves a few k-points and interpolates to the rest, which isn't its default, and the search's trials take a coarser mesh. The other cells' meshes are about as dense. The other methods are such single points on r²SCAN's lowest structures, scaled to their own volume of Al3Sc: PBEsol (510 eV, lengths × 0.9961) and RPBE (510 eV, lengths × 1.0128). Neighbours are an element's atoms up to 1.25 times as far as its nearest. A Bader charge is left out where the program warned that the basins are ill-defined. A segregation energy is a form's energy less that of the guest's lowest form in the perfect crystal, so a negative one means that the interface binds it. Whether the guest would dissolve or precipitate isn't tested.", "known_errors": "In our tests on 6 cases at interfaces, twice the area moved the lowest segregation energy by 0.04 eV on average (8% of the mean size, and at most 0.11 eV), and the change in the work of separation by 0.07 eV on average (8% of the mean size, and at most 0.18 eV). Harder searches on other potentials found a form over 0.05 eV lower, in the bulk or at the interface, in none of 20 random cases, and on the faces in 4 of 20. None of those tests had a compound wire or SiO2. An added guest in a conducting compound has many forms. ", "lab_check": "Too few measurements could be compared to pass or fail our segregation energies at interfaces. Against the only one, a loosely measured enthalpy at Al's interface with Al₂O₃, r²SCAN bound the guest too weakly, by 57% of the measured size.", "clean_interface": {"method": "r²SCAN", "surface_cells_of_wire_and_partner": [4, 13], "angle_between_their_shortest_lattice_vectors_deg": 13.9, "wire_strain_percent": 0, "partner_principal_strains_percent": [3.2, 3.2], "wire_thickness_A": 16.5, "partner_thickness_A": 10.2, "wire_atoms_in_a_full_layer": 16, "wire_atoms_added_at_the_interface": 12, "wires_outer_layers": [{"atoms": 13, "spacing_from_the_partners_first_layer_A": 1.98}], "pairs_across_the_interface": {"Al-Al": {"shortest_A": 2.92}, "Al-N": {"shortest_A": 1.94, "within_2.3_A": {"pairs_per_nm2": 7.8, "mean_A": 1.95}}, "Sc-Al": {"shortest_A": 3.03, "within_3.49_A": {"pairs_per_nm2": 10.4, "mean_A": 3.23}}, "Sc-N": {"shortest_A": 2.09, "within_2.89_A": {"pairs_per_nm2": 3.5, "mean_A": 2.12}}}, "work_of_separation_J_m2": 3.6, "parted_face": "The faces keep the interface's own arrangement or number of atoms, so they aren't both perfect.", "work_of_adhesion_against_a_perfect_face_J_m2": 3.08, "work_of_parting_one_layer_within_the_wire_J_m2": 1.9, "found_by": "learned potentials' searches over translations and the number of the wire's formula units, with the lowest forms relaxed in r²SCAN. The orientation and termination were chosen, and the interface was kept sharp.", "antisites": "The clean interface already has Al on a site of the crystal's Sc (0.9 Å from the plane). Sites here are named by their atoms in the clean cell. So a guest or vacancy in such an atom's place is really on the other sublattice, and its binding includes that antisite's removal, while the other element in its place restores the crystal's order."}, "doubts": ["Some of these results are doubtful; see the notes after them."], "in_the_perfect_crystal": [{"form": "interstitial", "r²SCAN": {"nearest_site_of_the_clean_cell_A": 1.69, "guest_to_neighbours_A": {"Al": [1.94, 1.94, 1.94], "Sc": [2.19]}, "guest_Voronoi_volume_A3": 11.8, "largest_move_of_the_host_A": 0.26, "guest_Bader_charge_e": -1.12}}, {"form": "interstitial", "r²SCAN": {"nearest_site_of_the_clean_cell_A": 1.48, "guest_to_neighbours_A": {"Al": [1.82, 1.82], "Sc": [2.37, 2.37]}, "guest_Voronoi_volume_A3": 11.6, "largest_move_of_the_host_A": 0.35, "guest_Bader_charge_e": -1.1, "above_the_lowest_eV": 0.1}}], "at_the_interface": [{"form": "interstitial, 0.9 Å from the plane", "such_places_per_nm2": 0.86, "r²SCAN": {"nearest_site_of_the_clean_cell_A": 1.53, "guest_to_neighbours_A": {"Al": [2.09, 2.23], "Sc": [2.11, 2.18], "N": [2.52, 2.66, 2.69]}, "guest_Voronoi_volume_A3": 13.4, "largest_move_of_the_host_A": 0.79, "segregation_energy_eV": -2.63}}, {"form": "interstitial, 0.9 Å from the plane", "such_places_per_nm2": 0.86, "r²SCAN": {"nearest_site_of_the_clean_cell_A": 1.85, "guest_to_neighbours_A": {"Sc": [2.04, 2.1, 2.11], "N": [2.66, 2.69, 2.73]}, "guest_Voronoi_volume_A3": 13.8, "largest_move_of_the_host_A": 0.42, "segregation_energy_eV": -2.63}}, {"form": "interstitial, 0.7 Å from the plane", "such_places_per_nm2": 0.86, "r²SCAN": {"nearest_site_of_the_clean_cell_A": 1.84, "guest_to_neighbours_A": {"Sc": [2.07, 2.14], "Al": [2.08, 2.14], "N": [2.54, 2.55, 2.64]}, "guest_Voronoi_volume_A3": 12.9, "largest_move_of_the_host_A": 0.24, "guest_Bader_charge_e": -0.95, "segregation_energy_eV": -2.42}}, {"form": "interstitial, 1.0 Å from the plane", "such_places_per_nm2": 0.86, "r²SCAN": {"nearest_site_of_the_clean_cell_A": 1.57, "guest_to_neighbours_A": {"Al": [1.89], "Sc": [2.09, 2.3]}, "guest_Voronoi_volume_A3": 13.7, "largest_move_of_the_host_A": 0.39, "guest_Bader_charge_e": -0.95, "segregation_energy_eV": -2.25}}, {"form": "interstitial, 1.2 Å from the plane", "such_places_per_nm2": 0.86, "r²SCAN": {"nearest_site_of_the_clean_cell_A": 1.71, "guest_to_neighbours_A": {"Al": [1.9, 1.92], "Sc": [2.22]}, "guest_Voronoi_volume_A3": 14.1, "largest_move_of_the_host_A": 0.28, "guest_Bader_charge_e": -1.02, "segregation_energy_eV": -2.03}}, {"form": "interstitial, 1.1 Å from the plane", "such_places_per_nm2": 0.86, "r²SCAN": {"nearest_site_of_the_clean_cell_A": 1.73, "guest_to_neighbours_A": {"Al": [1.93, 2.26], "Sc": [2.23, 2.3]}, "guest_Voronoi_volume_A3": 13.7, "largest_move_of_the_host_A": 0.36, "segregation_energy_eV": -2.01}}], "lowest_form": {"segregation_energy_eV": {"r²SCAN": -2.63, "PBEsol": -2.42, "RPBE": -2.34}, "agreement": "The methods agree on the sign. In r²SCAN, PBEsol and RPBE the interface binds the guest. They span 0.29 eV, or 11% of the largest."}, "cohesion": {"method": "The cell is parted between its two materials by 13 Å of vacuum, with a dipole correction, and relaxed. The change in the work of separation is the guest's energy on the faces less that in its lowest form at the interface (Rice and Wang's measure), so a positive one strengthens it and a negative one embrittles it. This is ideal brittle parting, with no plasticity, and it matters only as far as the guest gathers there. r²SCAN relaxed 9 forms on the faces, all but one from the potential. The two materials stay joined at the cell's second interface.", "lab_check": "This sort missed its lab check, of the sign of a guest's effect on adhesion. With the guest in the lowest form that counted on either face, r²SCAN (in some cases r²SCAN+rVV10) had the right sign in 12 of 13 cases where it lowers a measured adhesion, and in 6 of 11 where it raises one (3 of 11 before we found values on oxides' faces unsound, and stopped counting them). With the guest kept on the wire's face those were 9 of 13 and 9 of 11. Most of the measurements are loose, and a bare face can be far more reactive than a real one.", "doubts": ["Some of these results are doubtful; see the notes after them."], "with_the_guest_on_the_face_of_the_wire": {"form": "added, 0.9 Å beyond the outermost plane of the face of Al3Sc", "r²SCAN": {"guest_to_neighbours_A": {"Sc": [2.0, 2.05]}, "largest_move_of_the_host_A": 1.35, "guest_Bader_charge_e": -0.8, "change_in_work_function_eV": 0.25, "segregation_energy_eV": -4.21}, "change_in_work_of_separation_eV_per_guest": {"r²SCAN": -1.57, "PBEsol": -1.58, "RPBE": -1.7}, "at_this_coverage": {"r²SCAN": {"J_m2": -0.22, "percent_of_the_clean_work": -6.0}}, "agreement": "The methods agree on the sign. In r²SCAN, PBEsol and RPBE it lowers the work of separation of the interface. They span 0.13 eV, or 8% of the largest."}, "with_the_guest_on_the_face_of_the_other_material": {"form": "added, on an atom of Al that has come out through the N layer of the face of AlN", "r²SCAN": {"guest_to_neighbours_A": {"Al": [1.68]}, "largest_move_of_the_host_A": 0.75, "guest_Bader_charge_e": -0.89, "change_in_work_function_eV": 0.57, "segregation_energy_eV": -0.67}, "change_in_work_of_separation_eV_per_guest": {"r²SCAN": 1.96, "PBEsol": 1.83, "RPBE": 1.39}, "at_this_coverage": {"r²SCAN": {"J_m2": 0.27, "percent_of_the_clean_work": 7.5}}, "agreement": "The methods agree on the sign. In r²SCAN, PBEsol and RPBE it raises the work of this parting, which isn't the easiest. They span 0.57 eV, or 29% of the largest."}, "notes_on_the_results": {"doubts": ["In r²SCAN, PBEsol and RPBE, on the faces, the cell without the guest is magnetic, and the guest can change its moments.", "The clean Al3Sc parts more easily within itself, so this isn't where the joint would break, and its own atoms may also gain by staying on the other face.", "So its faces are metastable, and the value of a guest that disturbs them is unsure by up to about 1.0 eV."]}}, "structure": {"about": "The lowest form at the interface, relaxed in r²SCAN, in Å, from the guest outwards. The interface is normal to z.", "cell": [[11.558, 0.0, 0.0], [-5.779, 10.01, 0.0], [0.389, -1.811, 26.69]], "atoms": "F 0.00 0.00 0.00; Al 0.17 -2.08 -0.11; Sc 1.25 1.67 -0.28; Sc -1.99 0.70 -0.56; Al -0.17 0.14 2.22; N 0.28 -1.74 1.80; N 1.20 1.48 1.85; N -1.98 0.65 1.70; Al 0.90 0.59 -2.81; Al -0.57 -1.65 -2.60; Al 2.29 -1.73 -2.24; Al -2.66 -2.65 -0.10; Al 3.66 -0.92 -0.06; Al 2.04 -2.16 2.39; Al -0.41 2.96 -2.51; Al 2.94 0.93 2.40; N 3.37 -0.86 1.88; Al -1.06 -2.97 2.38; Al -3.25 -0.62 2.35; Al 0.71 3.25 2.38; Al -2.40 2.42 2.32; N -2.85 -2.45 1.82; N -0.17 0.14 4.19; Sc -1.43 3.97 -0.18; N -1.08 3.75 1.87; Al -3.34 -1.54 -2.42; Al 2.58 -3.66 -0.06; Sc 3.84 0.72 -2.45; Al 2.54 3.24 -2.44; Al 4.21 2.33 -0.05; Al -0.70 -4.87 -0.04; Al -0.49 -0.11 -4.93; Sc 1.02 -4.31 -2.36; N 2.50 -3.94 1.86; Sc -5.02 -0.44 -0.15; Al 0.27 -1.64 4.80; Al -3.14 3.16 -2.47; Al 1.14 1.43 4.76; Al 2.35 4.59 -0.04; N -0.60 -4.77 1.90; N 4.29 2.19 1.89; Al -4.38 2.75 -0.14; Al -1.93 0.65 4.79; N 2.04 -2.16 4.28; N -1.06 -2.94 4.28; Al -1.88 -4.31 -2.44; N 2.06 4.52 1.88; N 2.95 0.93 4.33; Al -4.65 0.80 -2.57; N -3.26 -0.63 4.26; N -5.06 -0.13 1.92; N 0.71 3.25 4.28; N -2.39 2.44 4.24; N -4.19 2.97 1.80; Al 2.44 -0.11 -4.89; Al 0.98 -2.60 -4.80; Sc 1.05 2.41 -4.93; Al -1.86 2.33 -4.81; Sc -1.92 -2.65 -4.84; Al 5.15 -1.40 2.40; Al -3.30 -0.09 -4.84; Al 3.38 -0.89 4.82; Al -2.83 -2.42 4.82; Al 5.35 -1.69 -2.43; Al -1.07 3.73 4.80; Al -5.51 1.67 2.39; Al 5.36 -3.22 -0.05; Al 3.93 -4.32 -2.42; Al 4.27 -4.46 2.41; Al 3.91 2.39 -4.81; Sc 3.88 -2.61 -4.74; N 5.60 -3.19 1.89; Al 2.49 -3.95 4.83; Al -0.59 -4.72 4.80; Al 4.28 2.20 4.86; N 5.15 -1.40 4.30; Al -0.44 4.88 -4.80; N 1.19 -5.25 4.27; N 0.28 -1.63 6.71; Al 2.04 4.53 4.81; N 1.13 1.44 6.68; Al -5.04 -0.13 4.78; Al -4.14 2.97 4.80; N -1.94 0.67 6.70; Al -4.60 4.76 2.37; N -5.50 1.69 4.32; Al 5.35 -0.10 -4.83; Sc -4.78 2.42 -4.84; Al -0.17 0.16 7.26; Al 2.44 4.90 -4.79; Sc 1.01 -0.98 -7.23; Al -6.20 3.24 -2.37; Al -0.44 1.54 -7.23; N 4.27 -4.47 4.30; Al -1.89 -0.99 -7.22; N 3.36 -0.90 6.71; Al -3.32 4.88 -4.78; N -2.83 -2.42 6.72; N -1.05 3.74 6.71; Al 2.46 1.52 -7.22; Al 2.86 0.86 7.19; Al 2.04 -2.18 7.28; Al -1.05 -2.92 7.26; Al 0.72 3.25 7.25; Al -3.27 -0.62 7.25; Al -0.43 -3.48 -7.19; Al -2.35 2.46 7.29; Al 5.61 -3.19 4.83; Al -3.33 1.53 -7.20; N 2.50 -3.96 6.72; N -0.58 -4.70 6.70; Al 3.90 -0.98 -7.20; Al 0.99 4.06 -7.22; Al 2.45 -3.47 -7.18; Sc 6.80 -4.25 -2.34; N -5.04 -0.13 6.69; N 4.28 2.21 6.85; N -4.12 2.97 6.70; Sc -1.89 4.04 -7.19; Al 7.37 -3.70 2.38; Al -3.35 -3.47 -7.19; Al 6.78 -2.59 -4.78; Sc -4.78 -0.97 -7.21; Al 5.15 -1.39 7.25; Al -7.72 3.98 2.41; Al 1.19 -5.25 7.26; Al -5.39 1.66 7.20; N -0.15 0.17 9.16; Al -6.22 4.89 -4.78; N 7.38 -3.69 4.28; N 5.61 -3.18 6.73; Al 4.28 -4.47 7.25; Al -4.77 4.05 -7.19; Al 5.33 -3.47 -7.17; N 2.92 0.92 9.10; Al -6.22 1.53 -7.20; Al 1.00 0.68 -9.58; N -1.05 -2.93 9.16; N 2.04 -2.19 9.21; N -7.72 3.99 4.33; N 0.76 3.28 9.15; N -3.28 -0.61 9.16; Al -0.45 -1.81 -9.58; Sc -1.90 0.69 -9.58; N -2.34 2.47 9.22; Al 0.26 -1.62 9.75; Al 1.17 1.49 9.75; Al -1.94 0.65 9.75; Al 2.45 -1.81 -9.57; Al -0.45 3.19 -9.57; Al -3.35 -1.81 -9.58; Al 3.36 -0.86 9.77; Sc 3.90 0.68 -9.58; Al 2.45 3.19 -9.56; Al -2.81 -2.39 9.75; Al -1.00 3.80 9.76; Sc 1.00 -4.30 -9.57; N 5.13 -1.37 9.15; Al -3.33 3.20 -9.57; N 1.19 -5.28 9.15; Al -1.90 -4.31 -9.55; Al -4.78 0.70 -9.57; N -5.46 1.68 9.10; Al 2.52 -4.01 9.76; Al -0.57 -4.73 9.76; Al 7.37 -3.67 7.29; Al -5.08 -0.12 9.76; Al -4.15 2.95 9.78; N 4.28 -4.46 9.14; Al 5.33 -1.82 -9.56; Al 3.88 -4.31 -9.56; Sc -7.67 4.04 -7.17; Al -7.74 4.11 7.20; N 7.82 -5.45 6.71; Al 5.55 -3.16 9.76; Al -7.27 2.22 9.04; Al -6.22 3.20 -9.55; Al -0.47 -0.15 -11.96; Sc 1.00 2.32 -11.92; Al 2.46 -0.16 -11.95; Al 0.98 -2.65 -11.97; Al -0.06 -0.31 12.30; Al -1.89 2.34 -11.95; Sc -1.93 -2.64 -11.91; N 7.37 -3.65 9.22; Al -3.34 -0.14 -11.96; Sc 6.76 -4.32 -9.57; N -7.71 4.05 9.10; Al 1.37 2.14 12.37; Al -2.96 -0.29 12.30; Sc -1.57 2.20 12.40; Al -1.52 -2.82 12.30; Al 2.87 -0.30 12.40; Al 3.90 2.34 -11.92; Sc 1.40 -2.76 12.40; Sc 3.88 -2.65 -11.91; Al -0.46 4.84 -11.97; Sc -4.76 2.37 -11.91; Al 2.42 4.84 -11.91; Al 5.34 -0.15 -11.97; Al -3.35 4.88 -11.95; Al -4.44 2.23 12.40; Al 4.32 -2.82 12.33; Sc -4.37 -2.85 12.39; Al -0.11 -5.29 12.37; Al -5.80 -0.28 12.37; Al 7.85 -5.46 9.77; Al 2.81 -5.26 12.33; Al -2.97 -5.36 12.40; Al 6.76 -2.68 -11.95; Al -6.24 4.87 -11.91; Al 5.67 -5.35 12.34; Sc -7.30 2.19 12.49"}, "notes_on_the_results": {"doubts": ["The clean interface is only metastable. "]}, "run_times": ["relaxations with the learned potential PET-MAD, which propose the guest's sites, 4 runs (108 to 212 atoms): 115 to 724 s each on 16 vCPUs (AMD EPYC, Intel Xeon).", "r²SCAN relaxation, 12 runs (108 to 213 atoms): 80 to 780 s each on 8 vCPUs (AMD EPYC, Intel Xeon).", "r²SCAN single point, with a search for lower electronic states, in the DFT code, 3 runs (108 to 109 atoms): 279 to 431 s each on 8 vCPUs (AMD EPYC).", "PBEsol stresses of the perfect crystal, for its lattice, in the DFT code (4 atoms): 5 s on 16 vCPUs (AMD EPYC).", "PBEsol single point, with a search for lower electronic states, in the DFT code, 2 runs (108 to 109 atoms): 109 to 113 s each on 8 vCPUs (AMD EPYC).", "RPBE stresses of the perfect crystal, for its lattice, in the DFT code (4 atoms): 5 s on 16 vCPUs (AMD EPYC).", "RPBE single point, with a search for lower electronic states, in the DFT code, 2 runs (108 to 109 atoms): 134 to 137 s each on 8 vCPUs (AMD EPYC).", "r²SCAN single point, with a search for lower electronic states, in the DFT code, in which at least one calculation stopped for want of memory, 7 runs: 94 to 118 s each on 16 vCPUs (AMD EPYC, Intel Xeon).", "r²SCAN single point, with a search for lower electronic states, in the DFT code (212 atoms): 1,184 s on 32 vCPUs (Intel Xeon).", "r²SCAN single point, with a search for lower electronic states, in the DFT code, 10 runs (212 to 213 atoms): 43 to 176 s each on one H100.", "PBEsol single point, with a search for lower electronic states, in the DFT code, 5 runs (212 to 213 atoms): 29 to 105 s each on one H100.", "RPBE single point, with a search for lower electronic states, in the DFT code, 5 runs (212 to 213 atoms): 32 to 107 s each on one H100.", "r²SCAN relaxation, 14 runs (212 to 213 atoms): 41 to 160 s each on one H100.", "r²SCAN single point, with a search for lower electronic states, in the DFT code, in which at least one calculation stopped for want of memory: 421 s on 32 vCPUs (Intel Xeon Platinum 8488C)."]}